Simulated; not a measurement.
{"material": "amorphous SiO₂/largely crystalline HfO₂ with an oxide layer of 50% Lu and 50% Nd", "family": "dipole layers between amorphous silica and largely crystalline hafnia", "design": {"dopant": "Lu", "codopant": "Nd", "share": 50}, "added_cations_1e14_per_cm2": {"Lu": 3.63, "Nd": 3.63}, "method": "Learned potentials made this structure. NEP89 quenched the two films, and PET-MAD relaxed them, and then, with every mass set to 25 u, melted the middle of the stack at 5000 K, held it at 3200 K for 4.5 ps, cooled it to 1400 K in 9 ps and then to 100 K, and relaxed it. r²SCAN in our DFT code at 500 eV (PAW, Γ point, dipole correction) then relaxed it for up to 12 steps, towards 0.12 eV/Å. Atoms tagged 0 stayed where the potentials put them, and those tagged 2 moved as one body. The undoped stacks' and crystalline oxides' values were calculated beforehand in our DFT code, with the same PAW files. A threshold shift is the vacuum step of a blank, which is the same stack with a layer of HfO₂, less this stack's. The learned potential is poor for open 4f shells, so it melted La in place of Nd, and only the DFT relaxation tells the two apart. There Nd is trivalent, with its 4f electrons held in the core, so their levels are left out of the gap.", "check_against_measurements": "This method missed its check: for six elements, differences between mean shifts were 0.32 V off, where 0.25 was allowed and predicting no change gives 0.44. That supports a large change's direction, and not its size. The other quantities are unchecked. No measured shift was compared for Lu. No measured shift was compared for Nd.", "limits": "There is no silicon channel, gate metal or fixed charge, and the layer was put at the interface by hand. The potentials have no explicit long-range electrostatics. PET-MAD's energies favour large dipoles more than r²SCAN's do, so it probably exaggerates differences between layers. The slab's free faces can set its gap. The melt's height is fixed by an assumed volume for each oxide, which the added thickness mostly repeats.", "note": "This is one small glass. Its step scatters from glass to glass by 0.6 to 1.2 V, depending on the layer, so only the mean of many is a prediction. A state's shares are as our DFT code divides it among the atoms, and another division would give other shares.", "caution": "Some of these results are doubtful; see the notes after them.", "zero_of_the_shifts": "The blank only adds HfO₂ to HfO₂, which should shift nothing, yet its vacuum step lies 0.26 ± 0.05 V from that of the stack with no layer, for an unknown cause. So the zero of these shifts is unsure by about that much, and those from the blank were mostly more negative than the measured ones.", "threshold_shift_of_all_cells_V": {"mean": -0.295, "standard_error": 0.064, "cells": 128, "mean_from_the_stack_with_no_layer": -0.03}, "r2SCAN": {"vacuum_step_hafnia_less_silica_eV": -1.713, "slab_gap_eV": 3.86, "highest_filled_state_shares": {"O": 0.94, "Si": 0.0, "Hf": 0.03, "Nd": 0.01, "Lu": 0.01}, "lowest_empty_state_shares": {"O": 0.4, "Si": 0.0, "Hf": 0.59, "Nd": 0.0, "Lu": 0.0}, "threshold_shift_V": 0.087, "largest_force_left_eV_per_angstrom": 0.108, "dopants": {"Lu": {"effective_coordination_number": 4.77, "oxygen_bond_angstrom": 2.186, "share_of_its_oxygens_on_Si": 0.55, "share_of_its_oxygens_on_Hf": 0.55}, "Nd": {"effective_coordination_number": 5.78, "oxygen_bond_angstrom": 2.421, "share_of_its_oxygens_on_Si": 0.42, "share_of_its_oxygens_on_Hf": 0.79}}, "Si_O_Si_bridges": 38, "oxygens_on_one_Si": 20, "O_O_bonds": 0}, "structure_from_the_learned_potentials": {"cell_angstrom": [10.5, 10.5, 29.0], "elements": "O Si O O O O O O O O O O O Si Si Si O O Si Si O O O O Si Si O Si Si O Si O Si O O O O Si O Si Si O O O Si O O O O O Si O O O O O O O Si O Si O Si O O Si Si Si Si O O O O Hf O O O Hf O O O Hf O O Hf O O Hf Hf O O Hf O O O O Hf O O O O Hf Hf O Hf O Hf Hf O Hf O O O Hf O O Hf O O Hf O O O Hf Hf O Hf O O O O Hf Hf O O Hf O O O O O Hf O O O O O Nd O O O O O O O O Nd Nd Nd O Lu Lu Lu Lu", "tags": "10011000111011110011001000001110011011000111110101101001111000011100110012112122211122112221111112212122222121121222112122112111221221122111222111111111111111111111", "positions_angstrom": [[4.688, 4.244, 12.599], [8.002, 7.991, 6.023], [7.133, 3.147, 7.394], [5.453, 7.662, 9.232], [1.259, 6.022, 10.506], [8.863, 3.274, 5.486], [6.727, 7.056, 5.636], [1.797, 2.548, 8.473], [0.878, 3.229, 14.73], [1.935, 5.756, 14.355], [1.992, 0.746, 12.19], [3.029, 1.208, 6.559], [10.05, 2.06, 12.678], [5.097, 5.519, 11.741], [4.392, 0.955, 15.296], [2.293, 7.323, 14.666], [7.755, 9.486, 5.361], [6.931, 1.698, 5.137], [6.64, 1.362, 11.339], [1.476, 1.854, 15.341], [6.109, 5.636, 7.769], [7.339, 0.576, 7.497], [10.436, 3.834, 10.022], [2.779, 5.827, 8.374], [5.842, 5.8, 6.182], [6.678, 1.872, 8.264], [9.803, 2.257, 7.941], [6.895, 0.259, 5.938], [4.241, 8.752, 9.403], [7.449, 10.408, 11.362], [0.727, 4.651, 11.214], [10.271, 7.116, 8.154], [10.006, 3.238, 6.623], [8.501, 1.287, 14.756], [6.094, 6.386, 12.672], [5.298, 10.439, 5.941], [7.928, 6.563, 9.517], [8.655, 2.357, 13.514], [10.113, 4.796, 7.069], [2.876, 5.554, 6.775], [8.895, 7.682, 8.812], [6.987, 1.955, 9.836], [9.193, 1.354, 17.836], [5.978, 5.205, 10.366], [8.719, 9.394, 11.441], [4.402, 10.488, 13.982], [8.03, 8.326, 7.607], [5.056, 1.416, 11.673], [1.516, 6.285, 6.19], [4.413, 9.424, 10.857], [0.39, 0.98, 11.816], [4.183, 9.732, 8.106], [9.136, 8.774, 9.989], [0.881, 2.665, 5.974], [4.234, 6.1, 6.051], [10.081, 10.091, 12.08], [5.227, 4.095, 17.28], [0.882, 0.45, 14.906], [2.657, 6.47, 9.867], [3.01, 3.944, 6.581], [10.464, 6.344, 6.73], [6.355, 4.455, 5.366], [4.367, 0.51, 7.144], [1.878, 3.669, 11.746], [0.296, 1.254, 10.227], [6.328, 6.284, 9.217], [2.219, 2.569, 6.893], [7.271, 3.165, 5.781], [0.329, 2.497, 9.199], [2.769, 8.053, 9.527], [9.401, 7.14, 5.724], [5.075, 1.674, 8.047], [7.448, 7.398, 20.2], [9.163, 10.149, 23.435], [0.478, 10.215, 19.839], [2.237, 3.837, 18.637], [5.663, 8.685, 22.042], [8.803, 5.791, 19.821], [2.163, 0.908, 21.855], [2.164, 3.433, 22.044], [7.414, 0.942, 23.811], [3.4, 9.799, 12.481], [2.267, 6.328, 17.957], [8.876, 6.67, 18.037], [7.412, 7.567, 22.332], [3.912, 6.193, 23.803], [8.487, 8.289, 12.586], [2.197, 5.512, 19.731], [2.164, 10.15, 23.437], [3.914, 9.001, 23.863], [9.161, 0.902, 21.852], [5.698, 0.303, 19.751], [8.139, 3.474, 17.056], [3.677, 7.437, 20.182], [0.028, 4.919, 19.433], [5.986, 1.495, 18.172], [7.425, 1.456, 16.606], [3.914, 0.943, 23.807], [2.164, 8.683, 22.044], [7.04, 4.906, 19.536], [5.664, 6.159, 21.85], [0.396, 7.248, 17.373], [3.913, 2.318, 22.336], [9.163, 3.428, 22.047], [5.664, 4.902, 23.432], [7.41, 3.752, 23.862], [3.912, 7.569, 22.334], [9.258, 0.829, 19.742], [7.412, 9.001, 23.859], [5.564, 6.668, 19.603], [3.632, 10.174, 19.642], [0.415, 3.75, 23.862], [0.175, 2.313, 20.079], [5.664, 10.151, 23.435], [9.165, 8.68, 22.044], [0.411, 6.191, 23.812], [7.65, 8.56, 18.067], [1.891, 8.767, 17.888], [9.167, 6.152, 21.851], [1.977, 8.951, 19.834], [2.158, 6.157, 21.853], [3.914, 3.752, 23.861], [6.202, 6.92, 17.649], [10.462, 5.007, 14.496], [0.413, 7.563, 22.337], [7.35, 9.899, 16.576], [5.689, 3.406, 19.132], [4.346, 5.015, 19.665], [0.414, 8.999, 23.863], [7.413, 6.194, 23.803], [3.886, 0.149, 16.581], [2.163, 4.901, 23.435], [7.412, 2.315, 22.337], [8.841, 6.341, 14.671], [7.334, 2.094, 20.243], [0.414, 2.315, 22.336], [5.663, 3.435, 22.041], [0.891, 7.801, 15.448], [3.557, 7.321, 15.689], [9.608, 8.81, 17.182], [5.666, 0.909, 21.855], [9.164, 4.9, 23.436], [0.411, 0.94, 23.807], [4.331, 2.213, 20.14], [3.138, 2.063, 14.857], [5.758, 1.779, 15.438], [8.663, 3.859, 14.131], [7.164, 5.235, 16.218], [1.433, 2.173, 16.934], [2.528, 8.271, 13.361], [7.712, 10.0, 19.524], [10.191, 5.22, 12.365], [0.703, 7.337, 20.115], [5.614, 8.924, 18.805], [3.768, 6.188, 11.027], [7.445, 2.266, 12.436], [2.265, 1.57, 19.134], [9.6, 9.523, 14.962], [3.005, 4.611, 16.524], [0.226, 5.224, 16.554], [8.178, 6.256, 12.662], [3.959, 8.716, 17.291], [10.267, 3.384, 17.857], [3.494, 2.646, 12.548]]}, "structure_after_r2SCAN": {"cell_angstrom": [10.5, 10.5, 29.0], "elements": "O Si O O O O O O O O O O O Si Si Si O O Si Si O O O O Si Si O Si Si O Si O Si O O O O Si O Si Si O O O Si O O O O O Si O O O O O O O Si O Si O Si O O Si Si Si Si O O O O Hf O O O Hf O O O Hf O O Hf O O Hf Hf O O Hf O O O O Hf O O O O Hf Hf O Hf O Hf Hf O Hf O O O Hf O O Hf O O Hf O O O Hf Hf O Hf O O O O Hf Hf O O Hf O O O O O Hf O O O O O Nd O O O O O O O O Nd Nd Nd O Lu Lu Lu Lu", "tags": "10011000111011110011001000001110011011000111110101101001111000011100110012112122211122112221111112212122222121121222112122112111221221122111222111111111111111111111", "positions_angstrom": [[4.677, 4.302, 12.651], [8.002, 7.991, 6.023], [7.133, 3.147, 7.394], [5.459, 7.632, 9.214], [1.221, 6.092, 10.457], [8.863, 3.274, 5.486], [6.727, 7.056, 5.636], [1.797, 2.548, 8.473], [1.052, 3.128, 14.717], [1.939, 5.559, 13.965], [2.083, 0.767, 11.941], [3.029, 1.208, 6.559], [10.188, 2.124, 12.542], [5.087, 5.531, 11.721], [4.502, 0.793, 14.974], [2.254, 7.134, 14.258], [7.755, 9.486, 5.361], [6.931, 1.698, 5.137], [6.718, 1.431, 11.284], [1.594, 1.629, 15.078], [6.109, 5.636, 7.769], [7.339, 0.576, 7.497], [10.409, 3.868, 9.9], [2.779, 5.827, 8.374], [5.842, 5.8, 6.182], [6.678, 1.872, 8.264], [9.803, 2.257, 7.941], [6.895, 0.259, 5.938], [4.283, 8.749, 9.378], [7.51, 10.474, 11.3], [0.709, 4.672, 11.073], [10.271, 7.116, 8.154], [10.006, 3.238, 6.623], [8.613, 1.036, 14.419], [6.096, 6.473, 12.546], [5.298, 10.439, 5.941], [7.922, 6.572, 9.552], [8.776, 2.26, 13.366], [10.113, 4.796, 7.069], [2.876, 5.554, 6.775], [8.895, 7.682, 8.812], [7.057, 2.015, 9.796], [9.315, 1.128, 17.317], [5.965, 5.154, 10.348], [8.76, 9.458, 11.404], [4.407, 10.218, 13.75], [8.03, 8.326, 7.607], [5.149, 1.509, 11.595], [1.516, 6.285, 6.19], [4.53, 9.474, 10.784], [0.467, 0.976, 11.718], [4.183, 9.732, 8.106], [9.154, 8.77, 9.98], [0.881, 2.665, 5.974], [4.234, 6.1, 6.051], [10.145, 10.106, 12.014], [5.279, 3.972, 16.715], [1.02, 0.303, 14.416], [2.648, 6.492, 9.851], [3.01, 3.944, 6.581], [10.464, 6.344, 6.73], [6.355, 4.455, 5.366], [4.367, 0.51, 7.144], [1.889, 3.709, 11.56], [0.259, 1.228, 10.141], [6.323, 6.256, 9.221], [2.219, 2.569, 6.893], [7.271, 3.165, 5.781], [0.326, 2.496, 9.167], [2.796, 8.084, 9.56], [9.401, 7.14, 5.724], [5.075, 1.674, 8.047], [7.528, 7.233, 19.659], [9.228, 10.024, 22.876], [0.66, 10.065, 19.312], [2.25, 3.634, 18.009], [5.728, 8.561, 21.482], [8.837, 5.571, 19.301], [2.228, 0.784, 21.296], [2.229, 3.309, 21.484], [7.478, 0.818, 23.251], [3.318, 9.687, 12.284], [2.374, 6.15, 17.457], [8.847, 6.457, 17.531], [7.477, 7.442, 21.772], [3.976, 6.069, 23.243], [8.517, 8.384, 12.582], [2.278, 5.272, 19.18], [2.228, 10.026, 22.877], [3.979, 8.876, 23.303], [9.226, 0.778, 21.292], [5.767, 0.147, 19.258], [8.059, 3.25, 16.928], [3.755, 7.287, 19.652], [0.108, 4.761, 18.975], [6.016, 1.299, 17.66], [7.507, 1.282, 16.231], [3.978, 0.818, 23.247], [2.228, 8.559, 21.485], [7.032, 4.788, 19.044], [5.729, 6.035, 21.29], [0.451, 7.074, 17.061], [3.978, 2.194, 21.776], [9.228, 3.304, 21.487], [5.728, 4.778, 22.872], [7.475, 3.628, 23.302], [3.976, 7.445, 21.774], [9.429, 0.564, 19.189], [7.477, 8.876, 23.299], [5.608, 6.482, 19.081], [3.729, 10.029, 19.213], [0.479, 3.625, 23.302], [0.244, 2.15, 19.542], [5.729, 10.027, 22.876], [9.23, 8.555, 21.484], [0.475, 6.066, 23.252], [7.706, 8.381, 17.631], [2.076, 8.589, 17.342], [9.231, 6.028, 21.291], [2.145, 8.767, 19.268], [2.222, 6.033, 21.293], [3.979, 3.628, 23.302], [6.184, 6.789, 17.116], [10.468, 4.889, 14.262], [0.478, 7.439, 21.777], [7.484, 9.699, 16.124], [5.807, 3.223, 18.559], [4.385, 4.835, 19.119], [0.479, 8.875, 23.303], [7.477, 6.069, 23.243], [4.019, 0.021, 16.284], [2.228, 4.777, 22.875], [7.477, 2.191, 21.777], [8.81, 6.194, 14.377], [7.348, 1.988, 19.703], [0.478, 2.19, 21.776], [5.728, 3.31, 21.481], [0.873, 7.59, 15.07], [3.581, 7.105, 15.191], [9.719, 8.67, 16.961], [5.731, 0.784, 21.295], [9.228, 4.776, 22.876], [0.476, 0.816, 23.247], [4.408, 2.095, 19.604], [3.249, 1.914, 14.593], [5.892, 1.568, 14.979], [8.806, 3.628, 14.214], [7.315, 5.075, 15.913], [1.44, 1.604, 16.674], [2.412, 8.098, 12.962], [7.786, 9.858, 19.073], [10.1, 5.158, 12.182], [0.761, 7.202, 19.469], [5.697, 8.772, 18.335], [3.759, 6.158, 10.986], [7.56, 2.367, 12.316], [2.37, 1.389, 18.734], [9.689, 9.414, 14.73], [3.14, 4.544, 15.976], [0.193, 5.121, 16.25], [8.177, 6.354, 12.388], [4.137, 8.504, 16.745], [10.435, 3.157, 17.41], [3.516, 2.655, 12.344]]}, "notes_on_the_results": {"known_limit": "Where our DFT code holds a lanthanide's 4f shell in the core, it uses pslibrary's PAW files with an added f projector. That projector was set by agreement with VASP, so a repeat in VASP isn't wholly independent. "}, "run_times": ["melt and quench of 2 cells with the learned potential PET-MAD, 64 runs (164 atoms): 2,451 to 6,297 s each on 4 vCPUs (AMD EPYC, Intel Xeon).", "r²SCAN relaxation in our DFT code, 128 runs (164 atoms): 128 to 1,250 s each on 16 vCPUs (AMD EPYC, Intel Xeon).", "HSE06 single point in our DFT code, 4 runs (164 atoms): 422 to 1,020 s each on 16 vCPUs (AMD EPYC, Intel Xeon)."]}